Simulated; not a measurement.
{"property": "capture of carriers at a defect's level", "host": "monoclinic HfO₂", "formula": "HfO2", "space_group": "P2_1/c", "defect": "In on a site of Hf next to S on a site of O", "symbol": "In_Hf–S_O", "level": "(+2/+1)", "lies_on": "site 2 of O's 2 kinds (3 Hf at a mean 2.08 Å in the crystal)", "series": ["Capture at the levels of In_Hf–S_O in monoclinic HfO₂", "Capture at the (+2/+1) level of In_Hf in monoclinic HfO₂, alone and with a neighbouring defect", "Capture at the (+2/+1) level of S_O in monoclinic HfO₂, alone and with a neighbouring defect"], "method": "Every value is calculated by DFT, and not measured, in our plane-wave PAW DFT code. Each is under its method's name: the screened hybrid HSE06; DD-r²SCAN, which is r²SCAN with a share of 1/ε∞ = 0.22 of unscreened exact exchange; the middle-range hybrid HISS; or plain r²SCAN, whose gap is too narrow. The cell has 144 sites, on r²SCAN's lattice, with one mean-value k-point and smooth cutoffs centred on 510 eV (HSE06 and HISS) and 540 eV (DD-r²SCAN and r²SCAN). Each charge's start came from a search of many sites, shapes and spins in r²SCAN and HSE06, on an earlier build. HSE06 relaxed those starts. To find two states that a downhill path joins, one charge's structure is then given the other charge and relaxed. Each method relaxed both states at those spins, and followed each along the line through the minima, with closed shells kept unpolarised. Lower electronic states were searched for at both minima's structures, and not at the other points. The points take a looser SCF tolerance than the default, which moved a test's energy by under 0.2 meV. Where the carrier leaves its orbital on the defect, the difference of the two curves is extended as a straight line. Levels have Kumagai and Oba's correction (Phys. Rev. B 89, 195205), and count from that method's own band edges. The ions beyond the cell are added, as a second vibration that a point charge displaces, to the relaxation energies, Huang–Rhys factors, light, barriers and cross-sections. Cross-sections follow Alkauskas, Yan and Van de Walle (Phys. Rev. B 90, 075202), on each method's anharmonic curves. All take HSE06's electron–phonon coupling with the bands within 26 meV of the edge, uncorrected for the cell's charge, and a point charge's Sommerfeld factor at HSE06's harmonic mean mass. That analysis is by our own code. There is no spin–orbit coupling, dispersion term, vibrational entropy or narrowing of the gap by vibrations.", "lab_check": {"result": "This kind missed most of the marks that were set before it was compared with measurements. Only its levels passed. The figures are HSE06's, mostly for Si, Ge and GaN, and no gate oxide or silicon nitride was checked.", "levels": "Passed in HSE06 and DD-r²SCAN, and missed in the other two. 55 of 57 were found, and missed by 0.13 eV on average (10% of the gap), and by up to 0.67. DD-r²SCAN's missed by 0.13, HISS's by 0.18 and r²SCAN's by 0.28. Differences within a host missed by 0.14 eV, which is 90% of their mean size, though those over 0.2 eV had the right sign in 93% of pairs. The only three in oxides (Ga₂O₃ and ZnO) were all about 0.4 eV too shallow (34 to 71% of their depth). HSE06's gaps of GaN and AlN are 8% too narrow, and the other hybrids' 5 to 16% too wide. Oxides' gaps may be further off.", "relaxation_energies": "Missed. 20 were too large by 0.17 eV on average (53% of the measured mean), as an offset and not a factor, and the other hybrids' were larger still. In GaN about 0.07 eV of that comes from how the measured ones are defined. Changes within a host were good to 28%, and those over 0.1 eV had the right sign in 96% of pairs. Ten phonon energies were 37% too low, largely as they leave out the ions beyond the cell.", "light": "Missed. All 16 energies were too low, by 0.45 eV on average (17%; DD-r²SCAN's missed by 12% and HISS's by 11%) and by up to 1.3 in ZnO, though changes over 0.2 eV within a host all had the right sign. Ten widths in GaN were within 11% on average, but their order was unreliable.", "cross_sections": "Missed badly. 30 of 44 got a value. The 16 that release under three times their relaxation energy were off by a median factor of 10, and by up to 10⁵. The other 14 were off by a median factor of about 6,000, and by up to 10¹⁰ or more, nearly all too low, as were all 7 at attractive centres.", "barriers": "Missed. The cross-sections' own had a value for only 11, which missed by 0.02 eV on average, or as much as their size. Of the 16 classical barriers on the curves, 8 were under 0.1 eV, and the rest were 0.12 to 2.3 eV. So a high barrier or a small cross-section here doesn't show that the real capture is slow."}, "known_error": "A random sample, of 69 levels of 25 defects, was repeated in HSE06 in a cell about twice as large, at one k-point. In gaps over 2 eV the levels moved by 0.3% of the gap on average, the relaxation energies by 1.5% of their mean and the barriers by 5% of theirs. In narrower gaps those were 1.3%, 7% and 27%, the last mostly in a few cases. Cross-sections typically moved under twofold, but at worst by over 10⁵ (in Ge). By the later, fuller set of those repeats, about one in nine distances between the minima, and one in seven Huang–Rhys factors, moved by 10% or more. Searching 26 crossings in all coordinates changed their barriers by about 20% of their mean, and lowered 5 by over 0.1 eV. In a small cell, VASP's HSE06 repeated 172 sums of the two relaxation energies to 0.3% of their mean in the wider gaps, and to 0.5% in the narrower. In one more it ended in another electronic state, and was 55% higher. A barrier that rests on an extended curve is rough. Searching 61 defects again, with three times the random moves, found a lower state at 7 of their 183 stable charges (4%).", "definitions": "Q is the mass-weighted distance along the straight line from the higher charge's minimum (x = 0) to the lower's (x = 1). A charge's relaxation energy is its energy at the other's structure above its own minimum. Its phonon energy is from the cell's curvature along Q about that minimum, and its Huang–Rhys factor counts the phonons in its relaxation. A barrier on the curves is the least classical energy at which the two states meet, with the carrier at its band's edge. Tunnelling or a crossing off the line can make a real activation energy far lower, and a repulsive centre's field adds to it. Marcus's is (released − λ)²/4λ, for the mean relaxation energy λ, where the two are within twofold. A capture is inverted if it releases more than the final charge's relaxation energy. Light's energies are vertical ones, between the level and that band's edge. They're given where they lie in the gap and both charges keep the carrier on the defect, and don't show that it glows. A width is at half height, for a Gaussian. It takes one vibration along the line for all those in the cell, and so is narrower than they would give wherever soft and stiff ones both take part. A cross-section is for direct capture by many phonons alone, into one final structure, and is the coefficient over √(3kT/m), with the density-of-states mass. It leaves out capture through excited or hydrogen-like states, other vibrations, Auger capture and light, so a real one can be far larger. The carrier is taken to be in its band, though many oxides trap holes by themselves. A host's atom between the sites, with an empty site beside it, has sometimes just swung aside by about 1 Å, with its bonds whole. A small v is a vacancy.", "notes_with_values_in_HSE06_unless_they_name_another_method": ["In this host HSE06 traps a hole with no defect, about 0.11 eV from its band's edge. So a defect binds one only by as much as its level is deeper than that.", "Some of these results are doubtful; see the notes after them."], "band_gap_eV": {"HSE06": 5.72, "DD-r²SCAN": 6.58, "HISS": 6.58, "r²SCAN": 4.59}, "level_above_valence_band_eV": {"HSE06": 1.27, "DD-r²SCAN": 1.68, "HISS": 1.69, "r²SCAN": 0.61}, "distance_between_the_minima_u½Å": {"HSE06": 3.95, "DD-r²SCAN": 3.99, "HISS": 3.96, "r²SCAN": 3.68}, "longest_move_of_an_atom_Å": {"HSE06": 0.35, "DD-r²SCAN": 0.35, "HISS": 0.36, "r²SCAN": 0.31}, "part_of_each_relaxation_energy_from_ions_beyond_the_cell_eV": 0.28, "states": [{"charge": 2, "net_spin_μB": 1, "structure_in_HSE06": "One S lies between the sites, with 2 O at 1.67 to 2.03 Å, 2 Hf at 2.50 to 2.61 Å and 1 In at 2.72 Å. One In lies on a 7-fold site of Hf, with 6 O at 2.07 to 2.34 Å and 1 S at 2.72 Å. Those two atoms are 2.72 Å apart.", "relaxation_is_a_rough_one_from_an_extended_curve_in": "r²SCAN", "relaxation_energy_eV": {"HSE06": 1.17, "DD-r²SCAN": 1.23, "HISS": 1.31, "r²SCAN": 1.0}, "phonon_energy_meV": {"HSE06": 23, "DD-r²SCAN": 23, "HISS": 24, "r²SCAN": 22}, "Huang_Rhys_factor": {"HSE06": 42.0, "DD-r²SCAN": 44.0, "HISS": 46.0, "r²SCAN": 35.0}}, {"charge": 1, "net_spin_μB": 0, "structure_in_HSE06": "One S lies between the sites, with 1 O at 1.68 Å, 1 In at 2.42 Å and 2 Hf at 2.52 to 2.62 Å. One In lies 0.31 Å from a 7-fold site of Hf, with 6 O at 2.04 to 2.48 Å and 1 S at 2.42 Å. A 3-fold site of O is empty, 1.28 Å from the S and 2.29 Å from the In. Those two atoms are 2.42 Å apart.", "relaxation_energy_eV": {"HSE06": 1.49, "DD-r²SCAN": 1.59, "HISS": 1.66, "r²SCAN": 1.3}, "phonon_energy_meV": {"HSE06": 28, "DD-r²SCAN": 29, "HISS": 30, "r²SCAN": 27}, "Huang_Rhys_factor": {"HSE06": 46.0, "DD-r²SCAN": 49.0, "HISS": 49.0, "r²SCAN": 41.0}}], "electron_capture": {"reaction": "In_Hf–S_O(+2) + e⁻ → In_Hf–S_O(+1)", "centre": "attractive", "energy_released_eV": {"HSE06": 4.45, "DD-r²SCAN": 4.9, "HISS": 4.88, "r²SCAN": 3.97}, "barrier_on_the_curves_eV": {"HSE06": "over 2.5", "DD-r²SCAN": "over 2.5", "HISS": "over 2.5"}, "Marcus's_barrier_eV": {"HSE06": 1.83, "DD-r²SCAN": 2.18, "HISS": 1.93, "r²SCAN": 1.74}, "emitted_light_eV": {"HSE06": 2.96, "DD-r²SCAN": 3.32, "HISS": 3.22, "r²SCAN": 2.67}, "its_width_at_0_K_eV": {"HSE06": 0.53, "DD-r²SCAN": 0.55, "HISS": 0.56, "r²SCAN": 0.51}, "absorbed_light_that_frees_the_carrier_eV": {"HSE06": 5.62, "DD-r²SCAN": 6.13, "HISS": 6.2}, "doubts_on_the_cross_section": "An attractive centre often captures much faster through its hydrogen-like states.", "direct_multiphonon_cross_section_at_300_K_cm²": {"HSE06": "under 1e-24", "DD-r²SCAN": "under 1e-24", "HISS": "under 1e-24", "r²SCAN": "under 1e-24"}, "in_HSE06": {"coupling_eV_per_u½Å": 0.032, "coupling_taken_at": "In_Hf–S_O(+1)", "Sommerfeld_factor_at_300_K": 21.0}}, "hole_capture": {"reaction": "In_Hf–S_O(+1) + h⁺ → In_Hf–S_O(+2)", "centre": "repulsive", "energy_released_eV": {"HSE06": 1.27, "DD-r²SCAN": 1.68, "HISS": 1.69, "r²SCAN": 0.61}, "barrier_rests_on_an_extended_curve_in": "r²SCAN", "barrier_on_the_curves_eV": {"HSE06": 0.0, "DD-r²SCAN": 0.06, "HISS": 0.04, "r²SCAN": 0.05}, "Marcus's_barrier_eV": {"HSE06": 0.0, "DD-r²SCAN": 0.01, "HISS": 0.01, "r²SCAN": 0.06}, "emitted_light_eV": {"HSE06": 0.1, "DD-r²SCAN": 0.45, "HISS": 0.38}, "absorbed_light_that_frees_the_carrier_eV": {"HSE06": 2.76, "DD-r²SCAN": 3.26, "HISS": 3.36, "r²SCAN": 1.91}, "direct_multiphonon_cross_section_at_300_K_cm²": {"HSE06": 5e-18, "DD-r²SCAN": 1.1e-18, "HISS": 1.8e-18, "r²SCAN": 8.9e-19}, "its_range_among_the_hybrids_in_decades": 0.7, "in_HSE06": {"coupling_eV_per_u½Å": 0.0076, "coupling_taken_at": "In_Hf–S_O(+2)", "Sommerfeld_factor_at_300_K": 0.0014, "coefficient_at_300_K_cm³_per_s": 3.3e-11, "cross_section_cm²": {"150 K": 7.5e-19, "450 K": 1.1e-17}, "its_activation_energy_near_300_K_eV": 0.06}}, "agreement_between_methods": {"the_level_lies": {"in the gap's lower half": "HSE06, DD-r²SCAN, HISS and r²SCAN"}, "the_lower_barrier_on_the_curves_is": {"the hole's": "HSE06, DD-r²SCAN, HISS and r²SCAN"}, "the_electron's_capture_is": {"inverted": "HSE06, DD-r²SCAN, HISS and r²SCAN"}, "the_hole's_capture_is": {"inverted": "HSE06, DD-r²SCAN and HISS", "not inverted": "r²SCAN"}, "range_of_λ_among_the_hybrids_as_percent_of_its_mean": 11}, "atoms_in_HSE06": {"orbital_that_takes_the_carrier": "By Löwdin's projections at x = 0.5 and one k-point, which can make like atoms differ, it has 42% on S1 (mostly p), 22% on O2 (mostly p) and 12% on O1 (mostly p), and 1% on the half of the atoms that is furthest from the defect.", "bonds_and_near_distances_that_change_most_Å_from_+2_to_+1": ["O2–S1 2.028 → 2.627", "Hf5–S1 3.386 → 3.705", "S1–In1 2.720 → 2.416", "Hf4–S1 3.346 → 3.554", "O1–In1 2.338 → 2.480", "Hf6–S1 3.407 → 3.277"], "columns": "atom | place at x = 0, in Å from the defect's middle | move to x = 1, in Å | moments at x = 0 and 1, in μB | Bader charges likewise", "nearest_atoms": ["S1 | 0.34 -1.00 0.66 | -0.08 0.33 -0.10 | 0.42 0.00 | 0.32 -0.05", "In1 | -0.81 1.38 0.01 | 0.00 0.03 -0.06 | 0.02 0.00 | 2.00 1.95", "O1 | 0.25 0.26 1.77 | 0.00 0.07 0.15 | 0.15 0.00 | -1.24 -1.25", "O2 | 1.00 -2.88 0.29 | 0.16 -0.24 -0.05 | 0.22 0.00 | -1.20 -1.35", "O3 | -1.44 2.71 -1.45 | -0.01 0.01 -0.03 | 0.00 0.00 | -1.38 -1.37", "O4 | 1.11 2.13 0.28 | -0.01 0.08 0.06 | 0.00 0.00 | -1.33 -1.34", "O5 | -1.84 2.75 1.26 | 0.01 0.00 -0.01 | 0.00 0.00 | -1.38 -1.38", "O6 | -1.64 0.08 -1.57 | -0.12 0.00 -0.08 | 0.02 0.00 | -1.39 -1.40", "Hf1 | -0.31 -1.10 -2.67 | -0.03 0.02 -0.01 | 0.01 0.00 | 2.75 2.74", "Hf2 | 2.54 -1.48 -0.43 | -0.09 -0.06 0.07 | 0.02 0.00 | 2.68 2.69", "O8 | 1.47 -2.02 -2.16 | -0.03 0.02 0.01 | 0.01 0.00 | -1.37 -1.38", "O9 | 0.53 -2.18 2.97 | 0.03 0.02 -0.03 | 0.04 0.00 | -1.34 -1.35", "Hf3 | -1.26 -1.13 2.71 | 0.04 0.01 -0.04 | 0.01 0.00 | 2.74 2.74", "Hf4 | -0.77 -4.09 0.04 | 0.09 0.03 0.00 | 0.01 0.00 | 2.77 2.78", "Hf5 | 1.77 -3.64 2.23 | -0.01 0.00 -0.03 | 0.01 0.00 | 2.78 2.77", "Hf6 | 1.89 1.62 2.20 | 0.00 0.02 0.02 | 0.01 0.00 | 2.76 2.76"]}, "curves_in_HSE06": {"columns": "x | Q in u½Å | the cell's energy in eV above its own minimum, of In_Hf–S_O(+2) | of In_Hf–S_O(+1). Brackets mark a point that the curve leaves out, as one charge's electrons are changing their state there or before it, and a dash one that wasn't obtained.", "points": ["-1.04 | -4.11 | 2.703 | 5.768", "-0.87 | -3.42 | 1.494 | 4.304", "-0.66 | -2.63 | 0.700 | 3.192", "-0.39 | -1.56 | 0.192 | 2.206", "0.00 | 0.00 | 0.000 | 1.208", "0.25 | 0.99 | 0.057 | 0.719", "0.50 | 1.98 | 0.223 | 0.337", "0.75 | 2.96 | 0.498 | 0.089", "1.00 | 3.95 | 0.884 | 0.000", "1.32 | 5.21 | 1.522 | 0.159", "1.61 | 6.37 | (2.092) | 0.619", "1.90 | 7.52 | – | 1.421", "2.19 | 8.67 | – | 2.625"]}, "host_crystal": {"primitive_cell_Å": ["5.1136 0.0000 -0.0068", "0.0000 5.1816 0.0000", "-0.8647 0.0000 5.2237"], "supercell_matrix": [[-1, 2, -1], [1, 2, 1], [2, -1, -1]], "nearest_image_Å": 12.4, "means_over_directions_in_r²SCAN": {"optical_permittivity": 4.55, "static_permittivity": 17.6, "mean_longitudinal_optical_phonon_meV": 83}, "masses_of_one_band_and_valley_in_HSE06": {"electron": {"density_of_states": 1.6, "harmonic_mean": 1.3}, "hole": {"density_of_states": 3.1, "harmonic_mean": 2.7}}}, "notes_on_the_results": {"notes_with_values_in_HSE06_unless_they_name_another_method": ["In In_Hf–S_O(+2), S has left its site.", "In_Hf–S_O(+2) is never the lowest charge (a negative U), by at least 0.57 eV: +3 and +1 are equal at 1.84 eV from the valence band's edge, though their lowest states and its own aren't all on one kind of site.", "In In_Hf–S_O(+1), S has left its site."]}, "run_times": ["HSE06 relaxation and search for lower electronic states in our DFT code, 3 runs (144 atoms): 34 to 45 s each on one H100.", "HSE06 in our DFT code: both charges' relaxations, the points of both curves, and the searches for lower electronic states (144 atoms): 246 s on one H100.", "HSE06 relaxation of the perfect supercell, and band edges in the primitive cell, in our DFT code (144 atoms): 19 s on one H200.", "HSE06 electron–phonon couplings with the band edges in our DFT code (144 atoms): 159 s on one H100.", "DD-r²SCAN in our DFT code: both charges' relaxations, the points of both curves, and the searches for lower electronic states (144 atoms): 288 s on one H100.", "DD-r²SCAN relaxation of the perfect supercell, and band edges in the primitive cell, in our DFT code (144 atoms): 17 s on one H200.", "HISS in our DFT code: both charges' relaxations, the points of both curves, and the searches for lower electronic states (144 atoms): 306 s on one H100.", "HISS relaxation of the perfect supercell, and band edges in the primitive cell, in our DFT code (144 atoms): 49 s on one H200.", "r²SCAN in our DFT code: both charges' relaxations, the points of both curves, and the searches for lower electronic states (144 atoms): 1,211 s on 32 vCPUs (Intel Xeon 6975P-C).", "r²SCAN relaxation of the perfect supercell, and band edges in the primitive cell, in our DFT code (144 atoms): 20 s on 32 vCPUs (AMD EPYC)."]}